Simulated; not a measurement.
{"material": "amorphous SiO₂/largely crystalline HfO₂ with an oxide layer of 50% Al and 50% Ge", "family": "dipole layers between amorphous silica and largely crystalline hafnia", "design": {"dopant": "Ge", "codopant": "Al", "share": 50}, "added_cations_1e14_per_cm2": {"Al": 3.63, "Ge": 3.63}, "method": "Learned potentials made this structure. NEP89 quenched the two films, and PET-MAD relaxed them, and then, with every mass set to 25 u, melted the middle of the stack at 5000 K, held it at 3200 K for 4.5 ps, cooled it to 1400 K in 9 ps and then to 100 K, and relaxed it. r²SCAN at 500 eV (PAW, Γ point, dipole correction) then relaxed it for up to 12 steps, towards 0.12 eV/Å. Atoms tagged 0 stayed where the potentials put them, and those tagged 2 moved as one body. The undoped stacks' and crystalline oxides' values were calculated beforehand in the DFT code, with the same PAW files. A threshold shift is the vacuum step of a blank, which is the same stack with a layer of HfO₂, less this stack's.", "check_against_measurements": "This method missed its check: for six elements, differences between mean shifts were 0.32 V off, where 0.25 was allowed and predicting no change gives 0.44. That supports a large change's direction, and not its size. The other quantities are unchecked. Measured with Al alone, in other stacks: +40 mV for each 10¹⁴/cm² (Suarez-Segovia et al., IEEE Electron Device Letters), and +0.12 V for 0.56 nm of its oxide (Zheng et al., IEEE Transactions on Electron Devices, 2022). No measured shift was compared for Ge.", "limits": "There is no silicon channel, gate metal or fixed charge, and the layer was put at the interface by hand. The potentials have no explicit long-range electrostatics. PET-MAD's energies favour large dipoles more than r²SCAN's do, so it probably exaggerates differences between layers. The slab's free faces can set its gap. The melt's height is fixed by an assumed volume for each oxide, which the added thickness mostly repeats.", "note": "This is one small glass. Its step scatters from glass to glass by 0.6 to 1.2 V, depending on the layer, so only the mean of many is a prediction. A state's shares are as the DFT code divides it among the atoms, and another division would give other shares.", "zero_of_the_shifts": "The blank only adds HfO₂ to HfO₂, which should shift nothing, yet its vacuum step lies 0.26 ± 0.05 V from that of the stack with no layer, for an unknown cause. So the zero of these shifts is unsure by about that much, and those from the blank were mostly more negative than the measured ones.", "threshold_shift_of_all_cells_V": {"mean": 0.237, "standard_error": 0.084, "cells": 124, "mean_from_the_stack_with_no_layer": 0.502}, "r2SCAN": {"vacuum_step_hafnia_less_silica_eV": -3.171, "slab_gap_eV": 3.048, "highest_filled_state_shares": {"O": 0.95, "Si": 0.01, "Hf": 0.02, "Al": 0.0, "Ge": 0.01}, "lowest_empty_state_shares": {"O": 0.4, "Si": 0.0, "Hf": 0.59, "Al": 0.0, "Ge": 0.0}, "threshold_shift_V": 2.287, "largest_force_left_eV_per_angstrom": 0.095, "dopants": {"Al": {"effective_coordination_number": 4.21, "oxygen_bond_angstrom": 1.793, "share_of_its_oxygens_on_Si": 0.07, "share_of_its_oxygens_on_Hf": 0.64}, "Ge": {"effective_coordination_number": 4.14, "oxygen_bond_angstrom": 1.771, "share_of_its_oxygens_on_Si": 0.25, "share_of_its_oxygens_on_Hf": 0.44}}, "Si_O_Si_bridges": 45, "oxygens_on_one_Si": 6, "O_O_bonds": 0}, "structure_from_the_learned_potentials": {"cell_angstrom": [10.5, 10.5, 29.0], "elements": "O Si O O O O Si O O O Si O O Si O O Si Si Si O O Si O O O Si Si O Si O O O Si O O Si Si O O Si O Si O Si O O O O Si Si O O Si O O Si O O Si O O O O O O O Si O O O Si O O O Hf O O O O O Hf O O Hf O O Hf O O O Hf O O O Hf O O O Hf O Hf O O O O O O O O O O O Hf O O Hf Hf Hf O O Hf O O Hf Hf Hf Hf Hf Hf Hf O O O Hf Hf Hf O O O O O O Hf O Al O O Ge O O O O O O O O O Ge Ge Al Al Ge O O O Al", "tags": "0100100010110011011101001011001101001001100010000001001000010111011011111122122211121122122121122121112221121222221121222221212221111111211112121111111111111111111111", "positions_angstrom": [[7.891, 5.193, 6.57], [9.26, 1.758, 10.605], [6.822, 0.282, 8.299], [1.609, 0.13, 8.25], [1.81, 1.462, 10.551], [0.536, 1.276, 6.128], [8.693, 3.921, 7.234], [8.406, 7.182, 8.271], [2.793, 8.689, 11.699], [0.491, 7.145, 8.163], [8.912, 4.656, 10.403], [7.754, 1.898, 10.088], [2.058, 3.404, 5.62], [9.74, 7.282, 9.209], [9.764, 6.048, 10.288], [7.2, 9.214, 10.256], [4.563, 2.6, 8.508], [2.072, 7.221, 11.727], [3.74, 4.739, 11.683], [7.595, 5.076, 11.288], [5.439, 8.671, 8.003], [8.646, 9.331, 11.025], [3.94, 5.146, 5.481], [1.858, 6.798, 5.89], [3.844, 5.002, 10.062], [4.308, 0.776, 6.179], [6.724, 4.784, 12.679], [4.558, 7.448, 10.216], [6.03, 9.64, 9.153], [7.02, 7.79, 6.097], [9.013, 1.11, 14.652], [3.734, 0.966, 12.346], [7.302, 1.797, 8.565], [9.741, 8.703, 9.974], [4.41, 7.724, 5.735], [0.564, 7.515, 6.567], [10.023, 8.147, 13.332], [9.622, 7.086, 5.939], [4.414, 2.258, 5.431], [3.158, 2.011, 11.273], [9.168, 0.354, 11.442], [1.221, 1.483, 9.052], [6.127, 2.892, 8.606], [3.434, 6.524, 6.217], [1.693, 4.091, 16.691], [3.928, 3.719, 7.554], [5.436, 10.142, 5.822], [4.317, 1.161, 7.771], [8.194, 6.815, 6.69], [3.628, 3.622, 5.965], [8.135, 2.38, 7.281], [3.021, 6.038, 12.373], [0.884, 2.815, 6.549], [3.536, 6.479, 7.827], [10.125, 1.448, 9.279], [1.424, 10.497, 6.628], [8.848, 4.271, 8.794], [2.868, 0.084, 5.892], [5.616, 8.594, 6.386], [9.6, 3.296, 11.112], [0.703, 9.109, 6.309], [6.423, 6.046, 13.726], [2.827, 3.432, 11.984], [4.731, 9.985, 10.077], [10.112, 3.799, 6.46], [4.104, 2.359, 10.019], [3.486, 6.457, 9.449], [1.507, 2.741, 8.065], [5.211, 4.392, 12.224], [8.725, 8.375, 12.348], [4.308, 8.791, 11.12], [5.227, 9.025, 12.436], [6.455, 8.56, 18.91], [3.175, 6.214, 19.968], [10.296, 0.741, 22.04], [8.549, 10.124, 21.753], [1.82, 9.878, 15.373], [6.797, 9.802, 23.565], [8.548, 7.401, 21.561], [8.544, 2.151, 21.554], [1.283, 2.593, 19.497], [3.658, 2.267, 16.166], [3.802, 8.683, 19.695], [5.046, 8.655, 23.142], [9.997, 3.521, 19.555], [6.864, 0.553, 19.97], [1.545, 8.657, 23.146], [1.545, 4.878, 21.755], [3.422, 0.988, 19.985], [5.046, 10.125, 21.75], [8.545, 3.402, 23.139], [5.034, 4.969, 18.565], [8.547, 4.876, 21.753], [0.984, 1.86, 14.944], [8.694, 8.017, 19.592], [3.297, 2.11, 23.509], [3.301, 7.361, 23.518], [9.973, 10.376, 16.649], [6.796, 5.99, 22.044], [9.805, 6.323, 19.789], [9.875, 6.68, 16.582], [1.952, 9.33, 17.9], [5.044, 4.877, 21.754], [6.793, 7.362, 23.513], [6.795, 2.11, 23.507], [2.976, 3.588, 19.086], [4.572, 9.955, 17.364], [5.042, 7.402, 21.558], [3.942, 7.603, 14.806], [5.044, 2.151, 21.553], [10.292, 2.108, 23.512], [1.545, 10.126, 21.753], [3.296, 0.741, 22.038], [1.543, 7.404, 21.563], [4.58, 10.365, 14.852], [8.404, 1.802, 19.448], [8.547, 8.654, 23.144], [5.287, 1.14, 16.307], [3.295, 9.803, 23.566], [1.542, 2.153, 21.556], [5.044, 3.402, 23.139], [10.298, 9.801, 23.569], [10.293, 7.359, 23.522], [8.502, 4.858, 19.126], [10.295, 5.992, 22.047], [3.304, 8.957, 16.109], [1.544, 3.404, 23.142], [6.798, 0.739, 22.038], [3.295, 5.992, 22.046], [4.92, 10.316, 19.296], [9.752, 7.284, 14.703], [8.607, 7.909, 17.555], [8.679, 1.985, 17.613], [4.955, 3.17, 19.538], [5.013, 6.981, 19.323], [3.311, 5.145, 17.354], [6.795, 4.55, 23.567], [7.028, 6.225, 19.887], [6.882, 2.022, 15.617], [10.433, 8.901, 19.32], [6.256, 7.306, 16.26], [10.295, 4.549, 23.569], [1.923, 7.775, 19.142], [3.294, 4.55, 23.569], [8.354, 0.915, 16.291], [2.04, 6.836, 10.128], [7.107, 3.426, 19.617], [5.052, 0.113, 13.157], [10.352, 0.909, 19.775], [7.523, 3.612, 13.402], [8.837, 5.171, 17.245], [7.091, 10.236, 16.679], [1.09, 6.683, 17.582], [6.524, 0.968, 13.052], [4.46, 5.128, 15.793], [5.33, 1.757, 18.286], [10.487, 9.648, 13.654], [5.297, 6.497, 15.024], [1.938, 2.414, 16.265], [7.572, 2.0, 13.978], [6.958, 8.583, 17.14], [0.253, 0.229, 14.987], [0.68, 7.34, 12.501], [1.342, 1.534, 17.785], [3.636, 7.172, 17.651], [0.506, 10.35, 18.156]]}, "structure_after_r2SCAN": {"cell_angstrom": [10.5, 10.5, 29.0], "elements": "O Si O O O O Si O O O Si O O Si O O Si Si Si O O Si O O O Si Si O Si O O O Si O O Si Si O O Si O Si O Si O O O O Si Si O O Si O O Si O O Si O O O O O O O Si O O O Si O O O Hf O O O O O Hf O O Hf O O Hf O O O Hf O O O Hf O O O Hf O Hf O O O O O O O O O O O Hf O O Hf Hf Hf O O Hf O O Hf Hf Hf Hf Hf Hf Hf O O O Hf Hf Hf O O O O O O Hf O Al O O Ge O O O O O O O O O Ge Ge Al Al Ge O O O Al", "tags": "0100100010110011011101001011001101001001100010000001001000010111011011111122122211121122122121122121112221121222221121222221212221111111211112121111111111111111111111", "positions_angstrom": [[7.891, 5.193, 6.57], [9.262, 1.786, 10.581], [6.822, 0.282, 8.299], [1.609, 0.13, 8.25], [1.811, 1.478, 10.558], [0.536, 1.276, 6.128], [8.693, 3.921, 7.234], [8.406, 7.182, 8.271], [2.886, 8.676, 11.74], [0.491, 7.145, 8.163], [8.918, 4.678, 10.38], [7.752, 1.916, 10.086], [2.058, 3.404, 5.62], [9.74, 7.282, 9.209], [9.794, 6.053, 10.287], [7.208, 9.225, 10.259], [4.563, 2.6, 8.508], [2.138, 7.228, 11.698], [3.772, 4.744, 11.686], [7.576, 5.148, 11.2], [5.439, 8.671, 8.003], [8.66, 9.365, 11.004], [3.94, 5.146, 5.481], [1.858, 6.798, 5.89], [3.878, 5.005, 10.07], [4.308, 0.776, 6.179], [6.768, 4.874, 12.619], [4.626, 7.434, 10.223], [6.03, 9.64, 9.153], [7.02, 7.79, 6.097], [9.24, 1.236, 14.392], [3.804, 0.983, 12.317], [7.302, 1.797, 8.565], [9.746, 8.71, 9.968], [4.41, 7.724, 5.735], [0.564, 7.515, 6.567], [10.153, 8.261, 13.23], [9.622, 7.086, 5.939], [4.414, 2.258, 5.431], [3.17, 2.02, 11.26], [9.182, 0.383, 11.418], [1.221, 1.483, 9.052], [6.127, 2.892, 8.606], [3.434, 6.524, 6.217], [1.9, 4.211, 16.665], [3.928, 3.719, 7.554], [5.436, 10.142, 5.822], [4.317, 1.161, 7.771], [8.194, 6.815, 6.69], [3.628, 3.622, 5.965], [8.135, 2.38, 7.281], [3.036, 6.032, 12.377], [0.884, 2.815, 6.549], [3.536, 6.479, 7.827], [10.124, 1.469, 9.264], [1.424, 10.497, 6.628], [8.848, 4.271, 8.794], [2.868, 0.084, 5.892], [5.616, 8.594, 6.386], [9.589, 3.318, 11.111], [0.703, 9.109, 6.309], [6.507, 6.131, 13.689], [2.868, 3.434, 11.995], [4.731, 9.988, 10.071], [10.112, 3.799, 6.46], [4.118, 2.366, 10.02], [3.539, 6.457, 9.438], [1.507, 2.741, 8.065], [5.244, 4.443, 12.254], [8.776, 8.458, 12.368], [4.377, 8.778, 11.119], [5.356, 9.07, 12.383], [6.825, 8.863, 18.693], [3.508, 6.507, 19.73], [10.641, 1.079, 21.802], [8.894, 10.463, 21.516], [2.081, 10.105, 15.134], [7.142, 10.141, 23.327], [8.892, 7.739, 21.324], [8.889, 2.49, 21.316], [1.642, 2.831, 19.208], [3.883, 2.408, 15.807], [4.119, 9.013, 19.533], [5.39, 8.993, 22.905], [10.342, 3.77, 19.314], [7.2, 0.886, 19.737], [1.89, 8.995, 22.908], [1.89, 5.216, 21.518], [3.707, 1.291, 19.759], [5.39, 10.464, 21.513], [8.89, 3.74, 22.902], [5.34, 5.313, 18.391], [8.891, 5.214, 21.516], [1.164, 2.073, 14.73], [8.963, 8.312, 19.355], [3.642, 2.448, 23.272], [3.645, 7.699, 23.28], [10.242, 10.554, 16.411], [7.141, 6.328, 21.807], [10.158, 6.625, 19.584], [10.279, 6.834, 16.463], [2.222, 9.562, 17.665], [5.388, 5.216, 21.517], [7.137, 7.7, 23.275], [7.14, 2.448, 23.27], [3.318, 3.888, 18.938], [4.821, 10.255, 17.213], [5.387, 7.74, 21.32], [4.12, 7.764, 14.688], [5.388, 2.49, 21.316], [10.637, 2.447, 23.275], [1.89, 10.465, 21.515], [3.64, 1.079, 21.801], [1.887, 7.742, 21.326], [4.865, 10.476, 14.732], [8.771, 2.09, 19.202], [8.892, 8.992, 22.906], [5.53, 1.371, 16.094], [3.639, 10.141, 23.328], [1.887, 2.492, 21.318], [5.389, 3.74, 22.902], [10.642, 10.139, 23.331], [10.638, 7.697, 23.284], [8.879, 5.146, 18.951], [10.64, 6.33, 21.81], [3.572, 9.214, 15.914], [1.889, 3.743, 22.904], [7.142, 1.077, 21.8], [3.639, 6.331, 21.809], [5.234, 10.648, 19.088], [9.97, 7.455, 14.652], [8.924, 8.047, 17.338], [9.005, 2.129, 17.368], [5.352, 3.53, 19.3], [5.362, 7.307, 19.022], [3.384, 5.467, 17.375], [7.14, 4.889, 23.33], [7.398, 6.542, 19.658], [7.171, 2.183, 15.445], [10.699, 9.2, 19.079], [6.405, 7.432, 16.239], [10.64, 4.888, 23.332], [2.29, 8.113, 18.995], [3.638, 4.889, 23.332], [8.618, 1.069, 16.05], [2.104, 6.867, 10.108], [7.47, 3.726, 19.372], [5.213, 0.197, 13.007], [10.69, 1.196, 19.577], [7.64, 3.736, 13.304], [9.224, 5.345, 17.062], [7.373, 10.375, 16.418], [1.544, 6.785, 17.478], [6.661, 1.085, 12.898], [4.507, 5.337, 15.786], [5.61, 2.089, 18.046], [10.716, 9.741, 13.467], [5.417, 6.625, 14.988], [2.184, 2.603, 16.014], [7.771, 2.104, 13.774], [7.291, 8.74, 16.894], [0.495, 0.399, 14.741], [0.718, 7.359, 12.409], [1.666, 1.7, 17.551], [3.939, 7.532, 17.504], [0.782, 10.582, 17.896]]}, "run_times": ["melt and quench of 2 cells with the learned potential PET-MAD, 64 runs (166 atoms): 2,075 to 5,449 s each on 4 vCPUs (AMD EPYC, Intel Xeon).", "r²SCAN relaxation, 128 runs (166 atoms): 101 to 726 s each on 16 vCPUs (AMD EPYC, Intel Xeon).", "HSE06 single point, 4 runs (166 atoms): 355 to 490 s each on 16 vCPUs (AMD EPYC)."]}